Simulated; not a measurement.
{"formula": "InAl4Sb5", "space_group": "Imm2", "property": "point defect", "of": {"defect": "Sb on In's site"}, "method": {"name": "DD-RSH-CAM supercell at one k-point, with the atoms held where r²SCAN+rVV10 left them after a search in PBEsol, and corrected for its size", "program": "Our DFT code for the hybrid's energies, with VASP 6.6.1 for the search and the defect's orbitals, our DFT code for the band gap and the permittivities, and pydefect 0.10.1 for the correction", "known_error": "This sort of defect wasn't checked systematically, but donors' levels deeper than 0.1 eV were 0.4 eV from measured ones on average, and anion vacancies' 0.2 eV. Those checks against measurement, and any on this hybrid's levels in the notes, took its energies from VASP, and weren't repeated with our DFT code's, which are used here."}, "notes": ["Charges from +2 to −4 were calculated, in a supercell of 50 atoms whose images lie 10.8 Å apart. There, at one mean-value k-point, away from Γ, VASP relaxed 25 defect structures with PBEsol, and then, with r²SCAN+rVV10, the best at each charge that the defect held. A relaxation stops, often at its first step in the second functional, once it is predicted to gain under 4 meV more in the first or 8 meV in the second, and that gain is counted. One that runs out of steps may have up to 50 meV left. The size correction (after Kumagai and Oba) uses a static permittivity of 12.3.", "Only the nearest neighbours are listed, so longer bonds may be left out.", "The remaining notes are on the crystal's structure and ground state.", "The gap in r²SCAN+rVV10 is typically 20 to 30% too narrow, by our tests.", "With spin–orbit coupling a gap in r²SCAN+rVV10 is usually too narrow, so it needn't be nearer the real one than the gap without."], "caution": "Some of these results are doubtful; see the notes after them.", "structure": {"cell": {"a": 4.401, "b": 22.021, "c": 6.23}, "sites": [["In", "2a", 0, 0, 0], ["Al", "4d", 0, 0.2021, 0.0005], ["Al", "4d", 0, 0.3975, 0.9989], ["Sb", "2b", 0, 0.5, 0.2244], ["Sb", "4d", 0, 0.1053, 0.2564], ["Sb", "4d", 0, 0.3, 0.2548]], "relaxed_in": "r²SCAN+rVV10", "starting_structure": "a calculated one, made by putting other elements into a structure from the Materials Project or the Crystallography Open Database and relaxing it with the learned potential PET-OMat"}, "values": {"host_band_gap_eV": 1.62, "stable_charges": [2, 1, 0, -1, -2], "transition_levels": [{"charges": "+2/+1", "above_valence_band_eV": 0.39, "below_conduction_band_eV": 1.23}, {"charges": "+1/0", "above_valence_band_eV": 0.75, "below_conduction_band_eV": 0.88}, {"charges": "0/-1", "above_valence_band_eV": 1.51, "below_conduction_band_eV": 0.12}, {"charges": "-1/-2", "above_valence_band_eV": 1.52, "below_conduction_band_eV": 0.11}]}, "ground_state": {"method": "r²SCAN+rVV10", "program": "our DFT code", "energy_above_hull_meV_per_atom": 3, "magnetic_order": "none"}, "notes_on_the_results": {"notes": ["VASP then ran DD-RSH-CAM on six of the defect's structures and on the perfect cell, with the atoms held. Those are the states that were stable in r²SCAN or might become so, and the hybrid hasn't tested any other charge. The valence-band top is the perfect cell's highest level, moved by r²SCAN's step from its k-point to the true top, and the gap of 1.6 eV is DD-RSH-CAM's by our DFT code. These values leave out spin–orbit coupling, which narrows the ground state's gap by 0.18 eV. DD-RSH-CAM's share of exact exchange falls from 100% at short range to 9% at long range, which is the inverse of the crystal's electronic permittivity, and is half way between at 0.4 Å. Our DFT code then ran each of VASP's DD-RSH-CAM supercells again, with its own PAW files, starting from VASP's spins, and sought no other spin. The hybrid's energies and forces, the potentials for its size corrections and the perfect cell's levels are all our DFT code's. VASP's runs give only the shapes and heights of the defect's orbitals, which decide whether a state counts, and the atoms' shares of the spin.", "As the Fermi level rises through the gap, the defect's charge goes from +2 to +1, then 0, then −1, then −2. (+2/+1) lies 0.39 eV above the valence-band top and 1.23 eV below the conduction-band bottom. (+1/0) lies 0.75 eV above the valence-band top and 0.88 eV below the conduction-band bottom. (0/−1) lies 1.51 eV above the valence-band top and 0.12 eV below the conduction-band bottom. (−1/−2) lies 1.52 eV above the valence-band top and 0.11 eV below the conduction-band bottom.", "Counting from the valence-band top, the study from r²SCAN+rVV10's energies, in HSE06's gap of 1.6 eV, has (+2/+1) at 0.27 eV; (+1/0) at 0.68 eV; (0/−1) at 1.45 eV; (−1/−2) at 1.47 eV. That puts (+2/+1) 1.33 eV, (+1/0) 0.92 eV, (0/−1) 0.16 eV and (−1/−2) 0.13 eV below HSE06's conduction-band bottom.", "At a charge of +2, it has 4 Sb at 2.83 to 2.87 Å, where In had 4 Sb at 2.80 Å. At a charge of +1, with one unpaired electron and 83% of the atoms' spin on five Sb, it has 4 Sb at 2.86 to 2.94 Å, where In had 4 Sb at 2.80 Å. At a charge of 0, it has 4 Sb at 2.88 to 2.99 Å, where In had 4 Sb at 2.80 Å. At a charge of −1, with one unpaired electron and 38% of the atoms' spin on one Sb, it has 4 Sb at 2.89 to 3.53 Å, 2 Al at 3.48 to 3.52 Å and 1 In at 3.51 Å, where In had 4 Sb at 2.80 Å, and lies 1.2 Å off the site. At a charge of −2, it has 1 Al at 2.83 Å and 3 Sb at 2.90 to 3.04 Å, where In had 4 Sb at 2.80 Å (of which 1 Sb is now 3.56 Å away), and lies 1.2 Å off the site, and one Sb atom has moved 1.1 Å away from the defect's site.", "That near the conduction-band bottom, and at so high a charge, (−1/−2) may not lie in the gap at all, given the error of the correction for the cell's size.", "The charge −1 is stable by only 0.01 eV, which is within this method's error, so it may not be stable at all."]}, "run_times": {"this_property": ["Our DFT code, r²SCAN DFPT permittivity and Born charges with their ground state (10 atoms, 80 k-points, 280-point k-mesh for the density and further k-points of its own for the field's response): 1.8 min on 16 vCPUs (AMD EPYC).", "Our DFT code, RPA@r²SCAN dielectric matrix at one q-point with its ground state (10 atoms, 4 k-points, 1,260 empty bands, 150 eV screening cutoff): 37 s on 16 vCPUs (AMD EPYC).", "Our DFT code, DD-RSH-CAM single point (10 atoms, 64 k-points): 1.8 min on 16 vCPUs (AMD EPYC).", "Our DFT code, DD-RSH-CAM's screened stand-in single point with band energies (10 atoms, 64 k-points, bands at 3 k-points): 2.9 min on 16 vCPUs (AMD EPYC).", "Our DFT code, r²SCAN single point, 2 runs (10 atoms): 10 s (25 k-points) and 25 s (120 k-points) on 4 vCPUs (Intel Xeon).", "Our DFT code, r²SCAN single point with band energies, 5 runs (10 atoms): from 6 s (25 k-points, bands at 7 k-points) to 62 s (25 k-points, bands at 63 k-points) on 4 vCPUs, summing to 1.8 min.", "Our DFT code, HSE06 single point with band energies (10 atoms, 64 k-points, bands at 3 k-points): 3.0 min on 16 vCPUs (AMD EPYC).", "Our DFT code, r²SCAN DFPT Γ-point phonons, permittivity and Born charges with their ground state (10 atoms, 80 k-points, 280-point k-mesh for the density and further k-points of its own for the field's response): 2.2 min on 16 vCPUs (AMD EPYC).", "pydefect, finite-size charge corrections, 36 runs: 2 to 5 s each on 4 vCPUs, summing to 98 s.", "Our DFT code, DD-RSH-CAM single point of a supercell, 7 runs (50 atoms, 1 k-point): from 83 s to 9.1 min (spin-polarised) on 4 vCPUs (Intel Xeon), summing to 36 min.", "Its runs, timed or not, include those on the perfect crystal, and the semilocal search for the defect's structures."]}}